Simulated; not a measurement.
{"material": "amorphous SiO₂/largely crystalline HfO₂ with an oxide layer of 75% P and 25% Nd", "family": "dipole layers between amorphous silica and largely crystalline hafnia", "design": {"dopant": "P", "codopant": "Nd", "share": 25}, "added_cations_1e14_per_cm2": {"Nd": 1.81, "P": 5.44}, "method": "Learned potentials made this structure. NEP89 quenched the two films, and PET-MAD relaxed them, and then, with every mass set to 25 u, melted the middle of the stack at 5000 K, held it at 3200 K for 4.5 ps, cooled it to 1400 K in 9 ps and then to 100 K, and relaxed it. r²SCAN in our DFT code at 500 eV (PAW, Γ point, dipole correction) then relaxed it for up to 12 steps, towards 0.12 eV/Å. Atoms tagged 0 stayed where the potentials put them, and those tagged 2 moved as one body. The undoped stacks' and crystalline oxides' values were calculated beforehand in our DFT code, with the same PAW files. A threshold shift is the vacuum step of a blank, which is the same stack with a layer of HfO₂, less this stack's. The learned potential is poor for open 4f shells, so it melted La in place of Nd, and only the DFT relaxation tells the two apart. There Nd is trivalent, with its 4f electrons held in the core, so their levels are left out of the gap. In trials with P alone, no chain of bonds joined the silica to the hafnia in 3 of 16 cells. The shift of such a cell is that of two separate faces with the oxide between them, and not of a bonded gate stack.", "check_against_measurements": "This method missed its check: for six elements, differences between mean shifts were 0.32 V off, where 0.25 was allowed and predicting no change gives 0.44. That supports a large change's direction, and not its size. The other quantities are unchecked. No measured shift was compared for Nd. No measured shift was compared for P.", "limits": "There is no silicon channel, gate metal or fixed charge, and the layer was put at the interface by hand. The potentials have no explicit long-range electrostatics. PET-MAD's energies favour large dipoles more than r²SCAN's do, so it probably exaggerates differences between layers. The slab's free faces can set its gap. The melt's height is fixed by an assumed volume for each oxide, which the added thickness mostly repeats.", "note": "This is one small glass. Its step scatters from glass to glass by 0.6 to 1.2 V, depending on the layer, so only the mean of many is a prediction. A state's shares are as our DFT code divides it among the atoms, and another division would give other shares.", "caution": "Some of these results are doubtful; see the notes after them.", "zero_of_the_shifts": "The blank only adds HfO₂ to HfO₂, which should shift nothing, yet its vacuum step lies 0.26 ± 0.05 V from that of the stack with no layer, for an unknown cause. So the zero of these shifts is unsure by about that much, and those from the blank were mostly more negative than the measured ones.", "threshold_shift_of_all_cells_V": {"mean": -0.706, "standard_error": 0.099, "cells": 126, "mean_from_the_stack_with_no_layer": -0.432}, "r2SCAN": {"vacuum_step_hafnia_less_silica_eV": -0.592, "slab_gap_eV": 4.361, "highest_filled_state_shares": {"Si": 0.0, "O": 0.96, "Hf": 0.04, "P": 0.0, "Nd": 0.0}, "lowest_empty_state_shares": {"Si": 0.0, "O": 0.47, "Hf": 0.51, "P": 0.01, "Nd": 0.0}, "threshold_shift_V": 0.196, "largest_force_left_eV_per_angstrom": 0.092, "dopants": {"Nd": {"effective_coordination_number": 5.25, "oxygen_bond_angstrom": 2.35, "share_of_its_oxygens_on_Si": 0.42, "share_of_its_oxygens_on_Hf": 0.33}, "P": {"effective_coordination_number": 3.93, "oxygen_bond_angstrom": 1.534, "share_of_its_oxygens_on_Si": 0.29, "share_of_its_oxygens_on_Hf": 0.58}}, "Si_O_Si_bridges": 42, "oxygens_on_one_Si": 13, "O_O_bonds": 0}, "structure_from_the_learned_potentials": {"cell_angstrom": [10.5, 10.5, 31.0], "elements": "Si O O Si Si Si Si O O Si Si O Si O O O O O O Si O O Si O O O O Si O Si O Si O O O O O O Si O O O Si O Si O Si Si O Si O Si Si O O Si O O O O O O O Si O Si O O O O O O O O O O Hf O O O O O O Hf Hf O Hf Hf Hf Hf O Hf O O Hf Hf Hf O O O O O O Hf Hf O O O O O O O Hf O O Hf O O O O O Hf O Hf O O O O O O O Hf O Hf O Hf Hf O O O Hf O Hf Hf P O Nd O O O O O O O O P P O Nd O O O O O P P O O P O", "tags": "11100111110010101000110110011010100010101011100001110010100110110111010111121121121111111211121121112122112111212211122121112212122112112111221111111111111111111111111111", "positions_angstrom": [[1.653, 6.034, 14.466], [4.769, 5.531, 10.088], [3.898, 0.137, 14.869], [3.596, 3.694, 6.612], [5.059, 10.08, 8.432], [9.152, 4.073, 11.852], [1.516, 7.3, 11.58], [0.121, 0.14, 12.002], [0.145, 6.187, 15.275], [3.317, 0.583, 13.421], [6.963, 6.134, 8.199], [6.933, 4.547, 8.49], [9.862, 9.498, 11.008], [4.485, 0.013, 5.222], [8.916, 2.992, 13.071], [4.47, 0.942, 7.736], [9.875, 10.361, 9.651], [0.477, 1.61, 7.879], [4.698, 9.013, 7.284], [1.615, 8.083, 7.071], [2.182, 4.885, 15.912], [10.176, 5.744, 9.344], [4.222, 6.594, 6.565], [0.171, 3.919, 11.32], [8.13, 3.626, 10.687], [10.227, 4.294, 7.221], [6.672, 10.283, 8.598], [4.16, 9.066, 11.259], [8.71, 2.682, 15.564], [5.058, 1.201, 6.218], [6.946, 1.753, 14.04], [3.952, 9.093, 5.82], [8.547, 8.982, 11.708], [4.401, 7.62, 5.284], [2.312, 8.982, 5.862], [0.42, 6.954, 6.998], [0.359, 8.205, 10.914], [8.428, 6.353, 7.497], [4.414, 3.949, 9.772], [5.656, 6.439, 7.307], [4.201, 10.336, 12.287], [4.059, 3.789, 8.16], [3.272, 3.674, 12.684], [3.373, 3.625, 11.031], [7.218, 3.27, 9.422], [4.502, 2.638, 5.768], [7.608, 0.792, 7.7], [0.862, 3.185, 7.696], [8.03, 2.126, 8.571], [5.827, 6.535, 10.81], [2.956, 2.117, 13.136], [0.783, 4.855, 10.151], [9.959, 5.845, 7.737], [2.048, 3.235, 6.596], [8.984, 5.549, 12.358], [10.395, 0.1, 8.133], [6.903, 6.895, 9.647], [1.39, 3.783, 9.123], [3.802, 5.15, 5.964], [4.288, 9.71, 9.788], [5.315, 7.947, 11.423], [8.996, 0.065, 7.27], [1.027, 6.844, 13.057], [5.926, 4.974, 13.476], [0.916, 9.347, 7.872], [10.206, 5.892, 16.844], [5.704, 2.944, 9.978], [2.814, 8.253, 11.565], [6.688, 1.162, 6.384], [1.817, 5.972, 10.702], [2.917, 7.122, 7.48], [6.385, 5.76, 12.142], [1.74, 1.378, 18.766], [1.566, 1.064, 21.49], [10.166, 9.284, 18.607], [6.811, 0.345, 25.778], [8.171, 9.583, 18.183], [8.476, 10.385, 16.335], [8.741, 6.121, 24.138], [2.069, 9.449, 19.858], [7.579, 10.497, 19.827], [10.005, 4.081, 23.397], [0.034, 4.287, 17.062], [4.869, 7.735, 17.99], [2.573, 9.237, 15.733], [3.184, 6.79, 18.456], [10.118, 1.14, 16.341], [5.1, 6.989, 21.283], [0.307, 2.417, 22.379], [5.339, 5.921, 24.648], [4.544, 8.785, 19.857], [5.604, 2.402, 22.857], [6.263, 9.255, 17.662], [3.652, 9.513, 24.606], [5.854, 10.347, 21.061], [10.427, 6.014, 22.814], [7.678, 7.699, 23.432], [4.021, 2.667, 21.592], [6.675, 1.881, 18.016], [2.163, 3.98, 18.258], [6.723, 4.923, 25.622], [8.63, 6.051, 16.839], [0.443, 7.622, 23.902], [5.571, 9.964, 24.588], [2.978, 2.436, 19.807], [9.653, 1.905, 20.807], [7.485, 2.788, 23.689], [6.199, 6.193, 22.795], [3.644, 5.445, 20.894], [6.466, 8.519, 21.788], [2.063, 2.584, 23.523], [3.628, 7.71, 22.327], [2.815, 0.656, 23.351], [6.137, 7.992, 24.758], [3.455, 9.427, 17.737], [9.979, 7.726, 19.874], [5.818, 6.533, 19.363], [6.456, 0.377, 22.971], [4.697, 4.208, 23.625], [6.478, 1.939, 21.025], [3.585, 6.653, 25.15], [2.987, 4.194, 22.54], [0.651, 6.322, 20.816], [7.972, 2.178, 19.665], [8.62, 9.379, 24.049], [9.964, 0.913, 23.493], [10.256, 9.438, 21.037], [8.976, 2.508, 25.728], [4.641, 8.22, 15.812], [1.912, 5.747, 23.116], [4.532, 1.399, 24.175], [7.352, 5.615, 18.314], [1.651, 3.718, 20.924], [8.253, 1.037, 24.609], [1.01, 10.174, 16.324], [10.268, 9.372, 22.968], [8.377, 4.164, 24.823], [8.051, 4.176, 19.445], [9.135, 7.444, 21.938], [4.128, 10.463, 22.042], [2.535, 7.78, 23.906], [1.53, 9.711, 23.654], [0.356, 0.438, 19.743], [2.096, 5.621, 19.552], [3.402, 9.76, 19.281], [0.383, 6.535, 18.214], [6.155, 0.344, 15.797], [5.298, 6.148, 14.456], [10.246, 9.189, 14.063], [7.175, 4.275, 14.268], [6.88, 8.111, 14.719], [6.136, 6.664, 16.725], [1.918, 10.181, 13.644], [4.119, 0.597, 19.543], [4.799, 3.906, 13.197], [0.338, 10.441, 13.512], [7.94, 2.86, 14.27], [4.894, 2.286, 16.395], [8.889, 7.442, 13.425], [9.448, 1.275, 18.329], [6.211, 4.239, 17.338], [8.225, 7.567, 19.015], [1.392, 2.438, 16.318], [2.361, 4.802, 13.441], [5.543, 2.896, 17.615], [1.517, 3.845, 16.814], [10.478, 1.18, 14.268], [4.591, 3.11, 18.8], [5.795, 7.302, 15.364], [2.383, 7.388, 15.071]]}, "structure_after_r2SCAN": {"cell_angstrom": [10.5, 10.5, 31.0], "elements": "Si O O Si Si Si Si O O Si Si O Si O O O O O O Si O O Si O O O O Si O Si O Si O O O O O O Si O O O Si O Si O Si Si O Si O Si Si O O Si O O O O O O O Si O Si O O O O O O O O O O Hf O O O O O O Hf Hf O Hf Hf Hf Hf O Hf O O Hf Hf Hf O O O O O O Hf Hf O O O O O O O Hf O O Hf O O O O O Hf O Hf O O O O O O O Hf O Hf O Hf Hf O O O Hf O Hf Hf P O Nd O O O O O O O O P P O Nd O O O O O P P O O P O", "tags": "11100111110010101000110110011010100010101011100001110010100110110111010111121121121111111211121121112122112111212211122121112212122112112111221111111111111111111111111111", "positions_angstrom": [[1.869, 6.121, 14.376], [4.816, 5.536, 10.08], [4.137, 0.253, 14.831], [3.596, 3.694, 6.612], [5.059, 10.08, 8.432], [9.224, 4.147, 11.811], [1.612, 7.329, 11.492], [0.365, 0.07, 11.944], [0.378, 6.282, 15.192], [3.517, 0.648, 13.388], [6.963, 6.134, 8.199], [6.933, 4.547, 8.49], [9.982, 9.491, 10.993], [4.485, 0.013, 5.222], [8.993, 3.024, 12.987], [4.47, 0.942, 7.736], [9.891, 10.379, 9.656], [0.477, 1.61, 7.879], [4.698, 9.013, 7.284], [1.615, 8.083, 7.071], [2.436, 5.027, 15.802], [10.204, 5.762, 9.338], [4.222, 6.594, 6.565], [0.262, 4.01, 11.338], [8.224, 3.683, 10.63], [10.227, 4.294, 7.221], [6.672, 10.283, 8.598], [4.238, 9.089, 11.254], [8.992, 2.863, 15.489], [5.058, 1.201, 6.218], [7.147, 1.8, 14.141], [3.952, 9.093, 5.82], [8.714, 8.991, 11.777], [4.401, 7.62, 5.284], [2.312, 8.982, 5.862], [0.42, 6.954, 6.998], [0.448, 8.191, 10.786], [8.428, 6.353, 7.497], [4.467, 3.955, 9.753], [5.656, 6.439, 7.307], [4.363, 10.366, 12.255], [4.059, 3.789, 8.16], [3.405, 3.704, 12.639], [3.424, 3.624, 10.993], [7.256, 3.283, 9.425], [4.502, 2.638, 5.768], [7.608, 0.792, 7.7], [0.862, 3.185, 7.696], [8.03, 2.126, 8.571], [5.875, 6.542, 10.798], [3.084, 2.157, 13.104], [0.844, 4.9, 10.126], [9.959, 5.845, 7.737], [2.048, 3.235, 6.596], [9.018, 5.602, 12.345], [10.395, 0.1, 8.133], [6.934, 6.913, 9.628], [1.39, 3.783, 9.123], [3.802, 5.15, 5.964], [4.293, 9.712, 9.775], [5.368, 7.953, 11.406], [8.996, 0.065, 7.27], [1.146, 6.87, 12.971], [6.042, 4.99, 13.447], [0.916, 9.347, 7.872], [10.486, 6.027, 16.774], [5.752, 2.947, 9.986], [2.875, 8.318, 11.558], [6.688, 1.162, 6.384], [1.922, 6.011, 10.6], [2.917, 7.122, 7.48], [6.457, 5.764, 12.102], [2.086, 1.56, 18.615], [1.97, 1.344, 21.308], [10.475, 9.484, 18.492], [7.196, 0.603, 25.642], [8.478, 9.725, 18.051], [8.705, 10.574, 16.238], [9.126, 6.38, 24.001], [2.414, 9.654, 19.728], [7.925, 10.688, 19.683], [10.39, 4.339, 23.26], [0.32, 4.432, 17.024], [5.175, 7.897, 17.863], [2.795, 9.33, 15.65], [3.479, 6.976, 18.311], [10.376, 1.297, 16.205], [5.472, 7.215, 21.158], [0.686, 2.687, 22.229], [5.724, 6.18, 24.511], [4.873, 8.967, 19.728], [5.986, 2.658, 22.714], [6.566, 9.398, 17.56], [4.037, 9.771, 24.469], [6.226, 10.576, 20.932], [10.815, 6.273, 22.686], [8.063, 7.958, 23.295], [4.382, 2.899, 21.489], [6.962, 2.042, 17.908], [2.495, 4.14, 18.134], [7.109, 5.181, 25.485], [8.913, 6.21, 16.743], [0.829, 7.881, 23.765], [5.956, 10.222, 24.451], [3.28, 2.591, 19.735], [10.015, 2.13, 20.674], [7.87, 3.046, 23.552], [6.586, 6.434, 22.657], [4.0, 5.684, 20.768], [6.833, 8.759, 21.66], [2.448, 2.843, 23.386], [4.029, 7.958, 22.209], [3.201, 0.915, 23.214], [6.522, 8.25, 24.621], [3.79, 9.619, 17.608], [10.315, 7.938, 19.766], [6.145, 6.724, 19.247], [6.842, 0.635, 22.834], [5.082, 4.467, 23.488], [6.849, 2.163, 20.885], [3.97, 6.911, 25.013], [3.377, 4.455, 22.415], [1.04, 6.576, 20.696], [8.332, 2.365, 19.521], [9.005, 9.637, 23.912], [10.349, 1.171, 23.356], [10.646, 9.664, 20.921], [9.361, 2.767, 25.591], [4.909, 8.333, 15.68], [2.297, 6.006, 22.979], [4.917, 1.657, 24.038], [7.644, 5.78, 18.209], [1.993, 3.961, 20.812], [8.638, 1.296, 24.472], [1.266, 10.318, 16.241], [10.655, 9.634, 22.847], [8.763, 4.422, 24.686], [8.385, 4.36, 19.325], [9.496, 7.676, 21.798], [4.506, 10.711, 21.91], [2.92, 8.039, 23.769], [1.915, 9.97, 23.517], [0.695, 0.644, 19.594], [2.433, 5.803, 19.433], [3.752, 9.952, 19.152], [0.687, 6.705, 18.104], [6.299, 0.522, 15.856], [5.4, 6.151, 14.434], [10.471, 9.22, 14.068], [7.296, 4.32, 14.254], [7.103, 8.024, 14.502], [6.403, 6.778, 16.614], [2.136, 10.23, 13.629], [4.474, 0.785, 19.405], [4.941, 3.897, 13.141], [0.55, 10.448, 13.463], [8.118, 2.944, 14.256], [5.099, 2.446, 16.396], [9.137, 7.476, 13.439], [9.78, 1.475, 18.199], [6.5, 4.395, 17.241], [8.564, 7.728, 18.903], [1.651, 2.595, 16.198], [2.535, 4.879, 13.352], [5.821, 3.072, 17.567], [1.795, 3.99, 16.725], [10.673, 1.234, 14.133], [4.925, 3.316, 18.783], [5.999, 7.336, 15.236], [2.609, 7.493, 14.932]]}, "notes_on_the_results": {"known_limit": "Where our DFT code holds a lanthanide's 4f shell in the core, it uses pslibrary's PAW files with an added f projector. That projector was set by agreement with VASP, so a repeat in VASP isn't wholly independent. "}, "run_times": ["melt and quench of 2 cells with the learned potential PET-MAD, 64 runs (170 atoms): 2,519 to 5,143 s each on 4 vCPUs (AMD EPYC, Intel Xeon).", "r²SCAN relaxation in our DFT code, 127 runs (170 atoms): 147 to 1,183 s each on 16 vCPUs (AMD EPYC, Intel Xeon).", "HSE06 single point in our DFT code, 4 runs (170 atoms): 701 to 963 s each on 16 vCPUs (Intel Xeon).", "r²SCAN relaxation in our DFT code (170 atoms): 905 s on 16 vCPUs (Intel Xeon)."]}